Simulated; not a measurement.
{"formula": "CuCoO2", "space_group": "R-3m", "property": "large polarons", "method": {"name": "r²SCAN+U (U = 2.3 eV on Co), by Fröhlich's model and Feynman's solution of it, from the band masses, the Born charges and the vibrations at Γ", "program": "dft", "known_error": "In our tests on six simple semiconductors and halides, the electrons' coupling lay within 20% of the value that follows from measurements in five (listed by Devreese, arXiv:cond-mat/0004497) and was half of it in CuCl (whose measured phonon we took from memory), and holes, edges of d or f bands and compounds of Pb, Bi or Po weren't tested."}, "notes": ["Masses are in electron masses, at the polar phonons' energy from each band edge, and α is the Fröhlich coupling. The model leaves out short-range forces, which can trap a carrier whatever its α.", "Here k is in the reciprocal vectors of the cell that is given.", "The remaining notes are on the crystal's structure and ground state.", "r²SCAN+U puts Cu's and Ag's filled d levels too high, so such a compound's gap is typically 0.8 to 1.5 eV too narrow, and can close."], "caution": "Some of these results are doubtful; see the notes after them.", "values": {"electron_frohlich_coupling": 0.197, "electron_polaron_binding_meV": 15, "electron_polaron_mass_m_e": 0.87, "hole_frohlich_coupling": null, "hole_polaron_binding_meV": null, "hole_polaron_mass_m_e": null, "mean_longitudinal_polar_phonon_meV": 78}, "structure": {"cell": {"a": 2.837, "c": 16.887}, "sites": [["Cu", "3a", 0, 0, 0], ["Co", "3b", 0, 0, 0.5], ["O", "6c", 0, 0, 0.1088]], "relaxed_in": "r²SCAN+U (U = 2.3 eV on Co)", "starting_structure": "a guess, made by putting other elements into another crystal's structure, and relaxing or resizing it with learned potentials"}, "ground_state": {"method": "r²SCAN+U", "program": "dft", "energy_above_hull_meV_per_atom": 0, "magnetic_order": "none"}, "notes_on_the_results": {"notes": ["ε∞ is 9.12 and ε₀ is 10.7, and 1/ε∞ − 1/ε₀, as a mean over directions, is 0.0157. The longitudinal polar modes that screen most lie between 79 and 94 meV.", "Electrons, at a point near k = (0, 0.32, 0.94): the conductivity mass is 0.84, and α uses ⟨√m⟩² = 0.86. Summed over the polar modes, α is 0.20, and with a mean phonon of 78 meV the length √(ħ/2mω) is 7.5 Å. The polaron is bound by 15.4 meV, and its mass is 0.87.", "Holes, at a point near k = (0.33, 0.27, 1.5): the conductivity mass is 4.5, and α uses ⟨√m⟩² = 7.7. Summed over the polar modes, α is 0.57, and with a mean phonon of 79 meV the length √(ħ/2mω) is 2.5 Å. The polaron is bound by 44.8 meV, and its mass is 5.2. With the band's anisotropy, the coupling is taken to add to the polaron's mass as α = 0.79 would in a round band. By direction and band, the masses run from about 2.2 to 49 or more, so one mass stands for them only roughly. The polaron's binding and mass are unsure, and α is rough, since the length is too short for a model that treats the crystal as a continuum. None of these numbers for the holes counts as a value, since in r²SCAN+U another valley at a point near k = (0.49, 0.01, 0.5), or a flat stretch of the band, lies within 0.05 eV of their edge, and the model leaves that out.", "With so narrow a calculated gap, ε∞ and a light band's mass can be far off, and the polarons' values with them.", "The remaining notes are on the crystal's structure and ground state.", "The crystal's relaxation began in space group C2/m with 4 atoms in the primitive cell, and ended within 0.03 Å of the higher symmetry of space group R-3m.", "One compound that might be among its lowest competing phases, Cu₅Co₁₉O₃₂ (structure by analogy, space group R3m, with 56 atoms in its primitive cell), went uncalculated, so the energy above the hull may be too low."]}, "run_times": {"this_property": ["r²SCAN+U DFPT Γ-point phonons, permittivity and Born charges with their ground state (4 atoms, 400 k-points, further k-points of its own for the field's response): 52 s on 4 vCPUs (Intel Xeon).", "r²SCAN+U single point with band energies, 6 runs (4 atoms, 1,323 k-points): from 13 s (bands at 1 k-point) to 18 s (bands at 393 k-points) on 4 vCPUs (Intel Xeon), summing to 87 s.", "Together these used 9.3 vCPU-minutes."]}}